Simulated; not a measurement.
{"formula": "EuMnOSe", "space_group": "Cmc2_1", "property": "relaxed structure and formation energy", "method": {"name": "r²SCAN", "program": "dft", "known_error": "On compounds other than oxides and halides in our tests, it missed measured formation enthalpies by 0.06 eV per atom and volumes by 1.6% on average. Its competing phases and elements may have used any of our builds. Put on one zero, their energies agreed within 0.13 meV per atom in nine of ten, but about one magnetic run in fifty ended in another state."}, "notes": ["A learned potential took the relaxation's first steps, and DFT finished it. No distortion of lower symmetry was looked for, except any that an order of spins or orbitals brings, so the crystal may be unstable against one.", "The hull is built from a list of measured and predicted phases of these elements, in the same method. Most of those were relaxed by a learned potential and then loosely by DFT, which in a few left the potential's cell as it was.", "In our tests the cohesive energies of 22 transition metals missed by 0.4 eV per atom on average, and a compound carries its elements' errors in proportion.", "Our list of phases has no other structure of this formula, so none was compared.", "r²SCAN can make the volume of a compound of divalent Eu 5% too small.", "Its gap is called direct or indirect in the zone of the magnetic cell, which is twice as large as the crystal's primitive cell and folds its bands. r²SCAN puts europium's filled 4f states too high, so the real gap may be much wider than r²SCAN's.", "r²SCAN can choose the wrong magnetic order, or give one to a crystal that really has none."], "caution": "Some of these results are doubtful; see the notes after them.", "structure": {"cell": {"a": 4.029, "b": 13.593, "c": 6.107}, "sites": [["Eu", "4a", 0, 0.159, 0], ["Mn", "4a", 0, 0.4462, 0.1086], ["O", "4a", 0, 0.4332, 0.4333], ["Se", "4a", 0, 0.1618, 0.4971]], "relaxed_in": "r²SCAN", "before_relaxation": {"source": "a calculated one from the Open Quantum Materials Database", "space_group": "Cmc2_1", "cell": {"a": 3.97, "b": 13.903, "c": 6.105}, "sites": [["Eu", "4a", 0, 0.1573, 0], ["Mn", "4a", 0, 0.4426, 0.1034], ["O", "4a", 0, 0.4315, 0.4405], ["Se", "4a", 0, 0.1683, 0.4939]]}}, "values": {"formation_energy_eV_per_atom": -2.105, "energy_above_hull_meV_per_atom": 16, "cohesive_energy_eV_per_atom": 4.8, "band_gap_eV": 0.51, "gap_is_direct": false, "least_direct_gap_eV": 0.52, "density_g_per_cm3": 5.99, "volume_Å3_per_atom": 20.9, "magnetic_order": "antiferromagnetic", "kind_of_order_is_decided_in_this_method": true, "net_moment_μB_per_formula_unit": 0.0, "dimensions_of_bonding": 3, "is_polar": true, "nearest_neighbours_Å": {"Mn–O": 1.96, "Eu–O": 2.41, "Mn–Se": 2.58}, "neighbours": {"Eu": "2 O at 2.41 Å (114° apart) and 4 Se (1 at 3.04, 1 at 3.07 and 2 at 3.16 Å) [EuO₂Se₄ octahedron, angles 79 to 114°]", "Mn": "2 O at 1.96 and 1.99 Å (128° apart) and 2 Se at 2.58 Å [MnO₂Se₂ tetrahedron, angles 102 to 128°]", "O": "2 Mn at 1.96 and 1.99 Å (118° apart) and 2 Eu at 2.41 Å", "Se": "2 Mn at 2.58 Å (102° apart) and 4 Eu (1 at 3.04, 1 at 3.07 and 2 at 3.16 Å)"}, "shortest_distances_of_other_pairs_Å": {"Mn–Mn": 3.39, "Eu–Mn": 3.44}, "lowest_mixture_of_other_formulas": [{"formula": "EuSe", "space_group": "Fm-3m", "share_of_atoms": 0.5, "formation_energy_eV_per_atom": -2.331, "structure_is_from": "the Materials Project"}, {"formula": "MnO", "space_group": "I-4m2", "share_of_atoms": 0.5, "formation_energy_eV_per_atom": -1.911, "structure_is_from": "our own calculations"}], "energy_above_that_mixture_meV_per_atom": 16}, "notes_on_the_results": {"notes": ["Through its 2 O and 4 Se, Eu shares edges with 6 Eu and 3 Mn, and corners with 2 Eu (Eu–Se–Eu 179°) and 6 Mn. Through its 2 O and 2 Se, Mn shares edges with 3 Eu, and corners with 6 Eu and 4 Mn (Mn–O/Se–Mn 102 to 118°).", "The formation energy is relative to distorted bcc Eu (antiferromagnetic in r²SCAN), antiferromagnetic δ-Mn (lower in r²SCAN than its usual form), O₂ molecules and trigonal Se.", "The MnO in the mixture lies 37 meV per atom below its usual form, which is in space group Fm-3m (COD 9006658).", "The relaxed crystal is itself among the listed phases, one from OQMD.", "In its magnetic order, a distortion shifts atoms by up to 0.01 Å, which is averaged out in the structure that is given."]}, "run_times": {"relaxation_and_ground_state": ["The learned potential PET-OMat, first guess at the structure, which DFT may not use (8 atoms): 12 s on 4 vCPUs (AMD EPYC).", "r²SCAN single point, 3 runs (8 atoms, spin-polarised): from 24 s (48 k-points) to 69 s (320 k-points, light settings) on 4 vCPUs (Intel Xeon), summing to 2.4 min.", "r²SCAN single point, 16 runs (spin-polarised): from 15 s (8 atoms, 320 k-points, light settings) to 81 s (16 atoms, 210 k-points, light settings) on 16 vCPUs, summing to 8.8 min.", "r²SCAN relaxation, 2 runs (spin-polarised): 17 s (8 atoms, 216 k-points, 7 steps) and 24 s (16 atoms, 60 k-points, 5 steps) on 16 vCPUs (AMD EPYC).", "r²SCAN single point with band energies, 2 runs (16 atoms, 120 k-points, spin-polarised): 63 s (bands at 60 k-points) and 1.9 min (bands at 145 k-points) on 16 vCPUs (Intel Xeon).", "Together these used 3.5 vCPU-hours."]}}